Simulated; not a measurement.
{"material": "amorphous Hf₆₇Al₂₃La₅Si₅ oxide", "family": "amorphous high-κ oxides", "design": {"base": "Hf", "second": "Al", "second_percent": 23, "third": "Si", "third_percent": 5, "fourth": "La", "fourth_percent": 5, "nitrogen": 0}, "nominal_atomic_percent": {"Al": 8.04, "Hf": 23.43, "La": 1.75, "O": 65.03, "Si": 1.75}, "method": "One cell of this glass, which learned potentials quenched from the melt and DFT then relaxed. One cell's values scatter about the glass's. Springs kept the hot anions from pairing. So fast a quench leaves more disorder than a real glass has, and the composition may really crystallise or unmix. VASP then calculated the cells in r²SCAN+rVV10 at one k-point, without spin. A cell counts as relaxed if no force is over 0.15 eV/Å. A learned potential proposes how the ions follow a strain or a field, and directions in which it slides are pinned. That can leave one cell's modulus a fifth too high. The moduli are Voigt's averages, an upper bound. Neighbours are counted within 1.32 times the cation's usual distance to its three nearest anions, and their means are over the cations. The mean bond length averages each kind of bond's median. The formation energy is from the elements' crystals and molecules, whose runs had their own cutoff and k-meshes, with no correction. The electrons' responses are plain r²SCAN's. The spectrum is of independent electrons on a finer mesh, with the empty bands raised by HSE06's shift. Tauc's line is fitted where α is 30,000 to 200,000 per cm, and no gap is given where it ends well below the cells' lowest transitions. The index is at 633 nm, from ε∞ in a finite field, with that spectrum's dispersion.", "check_against_measurements": {"summary": "Against measurements on dense films and bulk glasses of oxides and oxynitrides, this method's mean error, and its root-mean-square error in a change, were: density 1% low and 5% (45 cases); Young's modulus 18% low and 21% (29 cases); index 1% high and 3% (34 cases); dielectric constant κ 3% low and 37% (76 cases); Tauc gap 13% low and 23% (31 cases, and 1 with no value). Over amorphous materials of all sorts, they were 1% high and 2% for 50 bond lengths, and 1% high and 13% for 53 coordination numbers. No formation energy or thermal conductivity was compared.", "properties": {"density": {"bar": "met", "least_change_taken_as_resolved": "12%"}, "Young's modulus": {"bar": "missed, with an error in a change of 21% (23% among films), against a bar of 11% and 64% for predicting no change", "least_change_taken_as_resolved": "26%"}, "refractive index": {"bar": "missed, with an error in a change of 4.1% among films, against a bar of 3.5% and 19% for predicting no change", "least_change_taken_as_resolved": "7%"}, "dielectric constant κ": {"bar": "missed, with an error in a change of 37% (45% among films), against a bar of 15% and 90% for predicting no change", "least_change_taken_as_resolved": "57%"}, "Tauc gap": {"bar": "missed, with an error in a change of 23%, against a bar of 9% and 39% for predicting no change", "least_change_taken_as_resolved": "26%"}, "mean bond length": {"bar": "missed, with an error in a change of 2.7% among films, against a bar of 2% and 22% for predicting no change", "least_change_taken_as_resolved": "4%"}, "mean coordination number": {"bar": "missed, with an error in a change of 13% (15% among films), against a bar of 10% and 69% for predicting no change", "least_change_taken_as_resolved": "17%"}}}, "atoms_in_the_cell": {"Al": 8, "Hf": 24, "La": 2, "O": 65, "Si": 1}, "density_g_per_cm3": 7.877, "youngs_modulus_gpa": 141.999, "mean_coordination": 5.914, "mean_bond_length_angstrom": 2.074, "formation_energy_ev_per_atom": -3.619, "bulk_modulus_gpa": 135.2, "shear_modulus_gpa": 53.587, "failures": [], "structure_from_the_learned_potential": {"cubic_cell_side_angstrom": 10.734, "positions_angstrom": {"Al": [[4.65, 7.92, 7.875], [7.956, 9.641, 9.848], [5.979, 8.685, 1.467], [1.506, 9.567, 2.034], [5.088, 6.005, 1.472], [2.904, 5.42, 7.879], [4.013, 0.457, 1.927], [0.48, 7.287, 4.024]], "Hf": [[4.989, 4.06, 10.208], [3.519, 7.332, 3.805], [5.499, 5.446, 6.657], [9.451, 0.92, 1.261], [5.956, 2.377, 5.905], [1.24, 1.51, 3.698], [1.194, 4.681, 5.085], [2.831, 7.488, 10.616], [4.034, 10.47, 5.693], [10.715, 2.571, 9.216], [0.51, 9.569, 6.963], [7.163, 7.218, 4.506], [7.43, 2.473, 8.889], [8.857, 4.835, 6.775], [7.396, 6.635, 9.607], [2.28, 2.052, 6.877], [9.609, 1.678, 6.063], [10.728, 6.561, 9.428], [8.536, 3.636, 3.15], [4.456, 3.671, 3.27], [9.448, 9.814, 4.056], [7.459, 9.967, 7.043], [6.759, 0.907, 3.148], [8.588, 6.64, 1.833]], "La": [[4.615, 0.133, 9.123], [0.936, 4.488, 1.463]], "O": [[7.479, 1.433, 6.944], [4.449, 7.762, 1.694], [8.984, 3.494, 5.159], [0.468, 1.343, 7.573], [10.376, 2.511, 2.766], [9.331, 10.286, 10.635], [7.964, 8.602, 8.394], [0.319, 4.418, 9.674], [2.094, 6.508, 4.922], [5.296, 6.731, 4.875], [7.436, 6.081, 6.16], [5.453, 4.206, 1.546], [2.043, 6.418, 8.979], [3.465, 0.876, 0.321], [5.972, 6.819, 8.202], [0.172, 0.318, 4.993], [8.452, 0.868, 4.537], [2.493, 0.172, 2.696], [6.918, 4.474, 9.665], [3.903, 8.576, 9.277], [5.585, 2.216, 9.676], [8.245, 10.388, 2.411], [9.292, 3.062, 7.776], [5.827, 0.502, 5.0], [2.202, 4.116, 6.896], [3.79, 6.677, 6.968], [7.852, 8.972, 5.264], [2.465, 10.259, 7.038], [4.747, 1.782, 2.728], [8.964, 5.871, 8.527], [5.535, 10.334, 1.886], [6.77, 6.359, 0.844], [4.379, 4.538, 8.293], [3.872, 5.598, 2.797], [0.108, 8.52, 5.301], [4.709, 3.996, 5.333], [0.87, 1.884, 0.325], [9.133, 7.198, 10.683], [7.086, 0.242, 9.012], [6.596, 2.91, 3.992], [7.022, 8.007, 2.69], [0.063, 10.534, 2.476], [4.023, 9.15, 4.322], [3.041, 3.453, 0.386], [7.865, 2.123, 1.916], [0.726, 2.678, 5.433], [1.715, 8.109, 2.997], [7.798, 5.572, 3.494], [9.266, 4.766, 1.58], [6.668, 8.719, 10.601], [5.304, 9.417, 7.103], [2.335, 3.401, 3.421], [9.401, 10.456, 6.952], [4.414, 1.536, 7.047], [4.206, 5.931, 10.67], [0.252, 8.267, 8.36], [10.607, 5.508, 6.284], [2.394, 2.044, 8.996], [9.623, 7.843, 3.201], [2.115, 9.221, 0.488], [2.851, 1.287, 5.06], [9.006, 2.159, 10.181], [6.767, 3.803, 7.146], [0.236, 5.537, 3.525], [1.027, 6.618, 0.509]], "Si": [[2.455, 2.053, 10.615]]}}, "structure_relaxed_by_dft": {"cubic_cell_side_angstrom": 10.721, "positions_angstrom": {"Al": [[4.645, 7.906, 7.862], [7.955, 9.633, 9.829], [5.977, 8.673, 1.461], [1.489, 9.554, 2.036], [5.084, 5.998, 1.476], [2.899, 5.4, 7.872], [4.007, 0.441, 1.927], [0.474, 7.27, 4.043]], "Hf": [[4.998, 4.057, 10.199], [3.505, 7.325, 3.792], [5.49, 5.441, 6.636], [9.44, 0.922, 1.261], [5.96, 2.381, 5.898], [1.238, 1.505, 3.695], [1.193, 4.66, 5.083], [2.827, 7.48, 10.604], [4.044, 10.467, 5.671], [10.706, 2.562, 9.203], [0.513, 9.593, 6.964], [7.158, 7.208, 4.499], [7.425, 2.474, 8.889], [8.847, 4.832, 6.775], [7.392, 6.645, 9.59], [2.277, 2.02, 6.865], [9.588, 1.68, 6.058], [10.714, 6.557, 9.408], [8.528, 3.637, 3.139], [4.454, 3.661, 3.262], [9.432, 9.798, 4.07], [7.439, 9.967, 7.022], [6.75, 0.904, 3.135], [8.58, 6.635, 1.825]], "La": [[4.604, 0.13, 9.101], [0.938, 4.48, 1.46]], "O": [[7.477, 1.435, 6.935], [4.441, 7.754, 1.69], [8.97, 3.5, 5.154], [0.45, 1.308, 7.568], [10.36, 2.509, 2.766], [9.332, 10.274, 10.618], [7.942, 8.593, 8.375], [0.313, 4.415, 9.646], [2.091, 6.491, 4.913], [5.281, 6.752, 4.871], [7.425, 6.07, 6.144], [5.466, 4.203, 1.553], [2.038, 6.404, 8.965], [3.457, 0.853, 0.317], [5.963, 6.805, 8.192], [0.178, 0.317, 4.998], [8.444, 0.876, 4.526], [2.482, 0.172, 2.689], [6.925, 4.457, 9.654], [3.902, 8.563, 9.265], [5.576, 2.211, 9.671], [8.231, 10.369, 2.409], [9.285, 3.058, 7.773], [5.84, 0.497, 5.0], [2.213, 4.096, 6.885], [3.78, 6.663, 6.961], [7.831, 8.968, 5.248], [2.476, 10.304, 7.035], [4.738, 1.771, 2.727], [8.954, 5.878, 8.513], [5.533, 10.316, 1.886], [6.762, 6.348, 0.836], [4.381, 4.533, 8.291], [3.865, 5.587, 2.794], [0.112, 8.517, 5.308], [4.706, 3.993, 5.32], [0.868, 1.892, 0.344], [9.127, 7.209, 10.668], [7.082, 0.248, 8.996], [6.586, 2.908, 3.983], [7.01, 7.984, 2.681], [0.058, 10.526, 2.486], [4.002, 9.155, 4.291], [3.056, 3.433, 0.403], [7.855, 2.12, 1.907], [0.721, 2.662, 5.439], [1.696, 8.098, 3.001], [7.789, 5.558, 3.484], [9.259, 4.759, 1.563], [6.662, 8.714, 10.581], [5.296, 9.396, 7.078], [2.315, 3.407, 3.423], [9.378, 10.43, 6.915], [4.418, 1.539, 7.035], [4.191, 5.918, 10.666], [0.265, 8.277, 8.352], [10.604, 5.501, 6.299], [2.369, 2.045, 8.986], [9.597, 7.828, 3.22], [2.102, 9.205, 0.492], [2.864, 1.298, 5.036], [9.002, 2.146, 10.173], [6.765, 3.803, 7.139], [0.211, 5.523, 3.54], [1.02, 6.606, 0.512]], "Si": [[2.453, 2.04, 10.609]]}}, "run_times": ["melt and quench on the learned potential PET-MAD-S 1.6 (with VASP's single points, to correct its pressure), 6 runs (100 to 103 atoms): 6,506 to 8,833 s each on 4 vCPUs (AMD EPYC).", "r²SCAN+rVV10 relaxation in VASP, 6 runs (100 to 103 atoms): 323 to 444 s each on 16 vCPUs (AMD EPYC, Intel Xeon).", "r²SCAN response to a field in VASP, 4 runs (100 to 103 atoms): 1,089 to 2,849 s each on 16 vCPUs (AMD EPYC, Intel Xeon).", "r²SCAN+rVV10 force constants in VASP, 4 runs (100 to 103 atoms): 599 to 910 s each on 16 vCPUs (AMD EPYC).", "r²SCAN+rVV10 elastic constants in VASP, 6 runs (100 to 103 atoms): 1,225 to 1,561 s each on 16 vCPUs (AMD EPYC, Intel Xeon).", "HSE06 levels in VASP, 4 runs (100 to 103 atoms): 173 to 785 s each on 16 vCPUs (AMD EPYC, Intel Xeon).", "r²SCAN optical spectrum in VASP, 4 runs (100 to 103 atoms): 504 to 1,201 s each on 16 vCPUs (AMD EPYC, Intel Xeon)."]}